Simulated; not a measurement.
{"formula": "Zr3CoIr2Al3", "space_group": "P-62m", "property": "electric field gradients and quadrupole couplings", "method": {"name": "r²SCAN", "program": "dft", "known_error": "These runs use the DFT code's usual PAW data, as the ground state did."}, "notes": ["The gradients are for atoms at rest. Vzz is the tensor's principal value of largest size. A coupling is the size of eQVzz/h, for the isotope's tabulated quadrupole moment Q (Stone, IAEA, INDC(NDS)-0833, 2021).", "Spin–orbit coupling is left out, which can move the gradients at and beside Ir. In our tests it moved some heavy elements' by next to nothing, and Bi's in Bi₂Se₃ by over half.", "The remaining notes are on the crystal's structure and ground state.", "r²SCAN puts the magnetic metals Cr, Fe and Co too low in energy beside many of their compounds, so one that has been made can seem unstable, most of all where that element is among its competing phases.", "r²SCAN can give a metal moments that are too large, or that the real one lacks, and can choose the wrong order."], "caution": "Some of these results are doubtful; see the notes after them.", "structure": {"cell": {"a": 7.078, "c": 3.477}, "sites": [["Zr", "3f", 0.403, 0, 0], ["Co", "1a", 0, 0, 0], ["Ir", "2d", "1/3", "2/3", 0.5], ["Al", "3g", 0.7545, 0, 0.5]], "relaxed_in": "r²SCAN", "starting_structure": "a calculated one from the Open Quantum Materials Database"}, "values": {"sites": {"Zr": {"Vzz_1e21_V_per_m2": 4.79, "asymmetry": 0.28, "isotope": "91Zr", "quadrupole_coupling_size_MHz": 20.4, "highest_NQR_line_MHz": 6.02}, "Co": {"Vzz_1e21_V_per_m2": 5.26, "asymmetry": 0.02, "isotope": "59Co", "quadrupole_coupling_size_MHz": 53.4, "highest_NQR_line_MHz": 11.5}, "Ir": {"Vzz_1e21_V_per_m2": 41.1, "asymmetry": 0.0, "Vzz_axis": "along c", "isotope": "191Ir", "quadrupole_coupling_size_MHz": 811, "highest_NQR_line_MHz": 406}, "Al": {"Vzz_1e21_V_per_m2": 0.59, "asymmetry": 0.38, "isotope": "27Al", "quadrupole_coupling_size_MHz": 2.11, "highest_NQR_line_MHz": 0.615}}}, "ground_state": {"method": "r²SCAN", "program": "dft", "energy_above_hull_meV_per_atom": 55, "magnetic_order": "antiferromagnetic"}, "notes_on_the_results": {"notes": ["By Löwdin's projections in the DFT code, Ir's d orbitals hold 8.04 electrons, and dxy + dx²−y² − (dxz + dyz)/2 − dz² is +0.01, with z along the axis of Vzz. These counts move charge from anions to cations, so they compare only between sites with like neighbours, and to about 0.03 electron. A positive imbalance makes Vzz more positive, but uneven p orbitals, which aren't counted, often outweigh it.", "The gradient at Ir is less sure than the known error says.", "At Zr, Co and Al, a coarser mesh of k-points may change the gradient by up to a quarter, or by 0.04 × 10²¹ V/m² where it is small.", "The gradients are those of the magnetic state, whose order, uneven filling of the orbitals or slight distortion can give a site a gradient or an asymmetry that the structure's symmetry forbids. Where it makes a site's atoms differ, the largest is given. Vzz runs from +0.54 to +0.59 at Al. An NQR line leaves out the hyperfine field of that order, which would split it."]}, "run_times": {"this_property": ["r²SCAN single point with electric field gradients (18 atoms, 9×9×9 k-mesh, spin-polarised): 2.5 min on 16 vCPUs (Intel Xeon).", "r²SCAN single point with electric field gradients on a coarser k-mesh as a check (18 atoms, 300 k-points, spin-polarised): 11 min on 4 vCPUs (Intel Xeon).", "r²SCAN single point (18 atoms, 384 k-points, spin-polarised): 6.5 min on 16 vCPUs (AMD EPYC).", "Together these used 3.1 vCPU-hours."]}}